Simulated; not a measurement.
{"formula": "NaCuIn2Te4", "space_group": "I-4", "property": "refractive index and optical absorption", "method": {"name": "r²SCAN+rVV10 by independent particles, moved to HSE06's gap, without excitons, local fields, phonons or spin–orbit coupling", "program": "dft", "known_error": "In our tests on 54 crystals with direct gaps over 1.2 eV, it missed the refractive index measured below the gap by 3% on average, while Abbe numbers were about a quarter too high, and absorption near the edge was often only half the measured."}, "notes": ["The onsets share the error of HSE06's gap. In our tests on 80 compounds of Cu or Ag, HSE06 missed the measured gap by 0.35 eV on average, and was usually too narrow.", "The remaining notes are on the crystal's structure and ground state.", "r²SCAN+rVV10 puts Cu's and Ag's filled d levels too high, so such a compound's gap is typically 0.6 to 1.1 eV too narrow, and can close.", "With spin–orbit coupling a gap in r²SCAN+rVV10 is usually too narrow, so it needn't be nearer the real one than the gap without."], "caution": "Some of these results are doubtful; see the notes after them.", "structure": {"cell": {"a": 6.458, "c": 12.81}, "sites": [["Na", "2a", 0, 0, 0], ["Cu", "2c", 0, 0.5, 0.25], ["In", "2b", 0, 0, 0.5], ["In", "2d", 0, 0.5, 0.75], ["Te", "8g", 0.2252, 0.2557, 0.364]], "relaxed_in": "r²SCAN+rVV10", "starting_structure": "a calculated one from the Open Quantum Materials Database"}, "values": {"refractive_index_at_long_wavelengths": 2.84, "electronic_permittivity": 8.07, "refractive_index_at_589_nm": 3.44, "refractive_index_at_589_nm_by_polarisation": {"across c": 3.49, "along c": 3.35}, "birefringence_at_long_wavelengths": 0.041, "birefringence_at_589_nm": 0.134, "abbe_number": null, "onset_of_direct_absorption_at_1_per_μm_eV": 1.37, "onset_above_band_gap_eV": 0.05, "onset_of_direct_absorption_at_10_per_μm_eV": 2.14, "direct_absorption_at_589_nm_per_μm": 9.2, "efficiency_of_an_ideal_solar_cell_0.5_μm_thick_by_direct_absorption_percent": 31.6}, "ground_state": {"method": "r²SCAN+rVV10", "program": "dft", "energy_above_hull_meV_per_atom": 49, "magnetic_order": "none"}, "notes_on_the_results": {"notes": ["Every transition is moved up by 0.56 eV, which makes the least direct gap 1.32 eV, as in HSE06. That is also its band gap.", "The transition across r²SCAN+rVV10's least direct gap, at Γ, is allowed: its Kane energy 2|p|²/m is 2.05 eV, as a mean over polarisations (0.00 across c and 6.1 along c). Another strong transition lies only 0.04 eV higher, and isn't counted.", "The polarisations' onsets lie close together: their spread, from where one reaches 1 per μm to where all do, is 0.04 eV.", "Up to 8 eV, the mean ε₂, smoothed by 0.1 eV, has peaks of 8.3 at 2.5 eV, 9.2 at 4.5 eV and 8.7 at 5.5 eV.", "Light of 589 nm lies above the direct gap, so the index there is the real part of a complex one, which we haven't tested and which can change fast with the wavelength. The mean index doesn't rise from 656 nm to 486, where it is 3.29 and 3.11, so it has no Abbe number.", "Sunlight (AM1.5G) offers 35.4 mA/cm² above the band gap of 1.32 eV, of which a film 500 nm thick on a mirror, with no reflection at its front, absorbs 33.5. With only the radiative loss of a perfect absorber with that gap, a film's efficiency would be 31.6%.", "Spin–orbit coupling, which is left out, narrows the least direct gap by 0.25 eV, and may move the onsets by as much. The absorption at 589 nm could then be much stronger."]}, "run_times": {"this_property": ["HSE06 single point with band energies (8 atoms, 75 k-points, bands at 3 k-points): 43 s on 16 vCPUs (Intel Xeon).", "r²SCAN+rVV10 single point with independent-particle optics (8 atoms, 128 k-points, 106 bands, k·p interpolation between the k-points): 43 s on 4 vCPUs (AMD EPYC).", "r²SCAN+rVV10 single point with independent-particle optics (8 atoms, 128 k-points, 1 k-point for the optics, 14 empty bands): 42 s on 4 vCPUs (AMD EPYC).", "Together these used 17 vCPU-minutes."]}}